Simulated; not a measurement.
{"formula": "NiSbO2", "space_group": "R-3m", "property": "magnetic ordering temperature, exchange couplings and magnons", "method": {"name": "r²SCAN linear response, with a classical Monte Carlo", "program": "The DFT code and UppASD 6.0.2"}, "notes": ["These values belong to the calculated collinear order, which may well not be the real one, and another order would have others.", "The spins are turned slightly, with all the electrons free to relax, and the energy is mapped on E = −Σ J e·e over pairs of unit vectors, so a positive J favours parallel spins.", "The response leaves out the U with which the crystal was relaxed.", "The model leaves out anisotropy, which can hold a collinear order against a small gain.", "The Curie–Weiss temperature is much rougher than an ordering temperature, and can have the wrong sign where couplings compete.", "A coupling's neighbours are the number of such pairs that an atom of its first site has, on average.", "The values leave out spin–orbit coupling.", "The remaining notes are on the crystal's structure and ground state.", "r²SCAN+U can choose the wrong magnetic order, or give one to a crystal that really has none."], "caution": "Some of these results are doubtful; see the notes after them.", "values": {"neel_temperature_K": null, "mean_field_temperature_K": null, "curie_weiss_temperature_K": 14, "model_keeps_the_order": false, "magnon_bandwidth_meV": null, "mean_spins_with_what_they_induce_μB": {"Ni": 1.82}, "chief_couplings": [{"pair": "Ni–Ni", "distance_Å": 3.12, "neighbours": 4, "spins": "half opposed", "J_meV": -0.39}, {"pair": "Ni–Ni", "distance_Å": 3.12, "neighbours": 2, "spins": "parallel", "J_meV": -0.04}, {"pair": "Ni–Ni", "distance_Å": 5.4, "neighbours": 6, "spins": "67% opposed", "J_meV": 0.72}, {"pair": "Ni–Ni", "distance_Å": 6.24, "neighbours": 6, "spins": "67% opposed", "J_meV": -0.99}, {"pair": "Ni–Ni", "distance_Å": 6.41, "neighbours": 6, "spins": "17% opposed", "J_meV": {"from": 1.35, "to": 1.87}}, {"pair": "Ni–Ni", "distance_Å": 7.13, "neighbours": 6, "spins": "half opposed", "J_meV": {"from": 0.34, "to": 0.51}}, {"pair": "Ni–Ni", "distance_Å": 8.25, "neighbours": 12, "spins": "67% opposed", "J_meV": {"from": -0.34, "to": -0.24}}, {"pair": "Ni–Ni", "distance_Å": 9.36, "neighbours": 6, "spins": "33% opposed", "J_meV": {"from": 0.26, "to": 0.36}}]}, "structure": {"cell": {"a": 3.119, "c": 18.47}, "sites": [["Ni", "3a", 0, 0, 0], ["Sb", "3b", 0, 0, 0.5], ["O", "6c", 0, 0, 0.3894]], "relaxed_in": "r²SCAN+U (U = 2.4 eV on Ni)", "starting_structure": "a calculated one from the Alexandria database"}, "ground_state": {"method": "r²SCAN+U", "program": "dft", "energy_above_hull_meV_per_atom": 285, "magnetic_order": "antiferromagnetic", "kind_of_order_is_decided_in_this_method": false}, "notes_on_the_results": {"notes": ["An oxide or a halide without a gap is often a false metal, whose couplings can be far from the real crystal's.", "In this calculation it is a metal.", "All of one atom's couplings add up to: Ni +9.45 meV. In such a sum each counts as positive where it favours this order. The model fades them out between 12 and 24 Å, and each sum is of the faded ones, though the chief couplings are given whole. Pairs that the crystal's symmetry relates have different couplings in this order, which no Heisenberg model on a rigid lattice would give. The couplings are therefore averaged, and then add up to: Ni +9.61 meV. In the model, parallel spins lie 3.0 meV per spin above this order, with the structure held.", "Cooled in UppASD, the model ends in a spiral or canted state, 1.1 meV per spin below this order. That gain is 18.1% of the cooled state's energy. In that state the Ni–Ni pairs at 5.40 Å that are opposed in this order have a mean cosine of +1.00, and the Ni–Ni pairs at 6.41 Å that are parallel in this order have a mean cosine of +0.22. That is for the averaged couplings. With those that were calculated, a small turn lowers this order's energy markedly, so a canted state or another order may lie lower.", "In a classical Monte Carlo (UppASD) the cooled state orders at 26 K, against 45 K in mean field. Since that state isn't the collinear order that was calculated, neither of its temperatures is given as a value. Couplings from small turns may not hold so far from the calculated order, so they suggest only that turning some spins would lower it. In one direction its order has next to no stiffness, since its layers or chains are hardly coupled or since couplings cancel, and a lone layer or chain of such spins never quite orders. So the Monte Carlo's figure is only an estimate: the temperature at which the order spreads across the finite sample that was simulated, or across one of its layers. Whether and where the real crystal orders would depend on its anisotropy and on quantum fluctuations, which are left out.", "The response is on a k-mesh of 540 points, with a smearing of 0.1 eV.", "A metal's distant couplings converge slowly. In our test on 142 metals of up to 16 atoms, by the force theorem, a k-mesh 1.5 times as fine, with the couplings faded out by 36 Å, changed the mean-field temperature by a median 1%. It changed those stiffnesses and magnon speeds that we would give as values by a median 3%, and one in ten by over 14%, and it reversed the order's stability against small turns in 9 of the metals.", "The remaining notes are on the crystal's structure and ground state.", "The lowest calculated mixture of competing phases rests on the fitted energy of Ni, with which that metal's compounds are usually off by 0.1 eV for each of its atoms, and seldom by over 0.3. Alloys and other metal-rich compounds of Ni are left out in r²SCAN+U, and one of them might lower the mixture.", "The magnetic order is undecided, since the lowest states are too close to rank with confidence.", "The crystal comes out as a metal with its U, which suits insulators: a U favours moments, and an order of charges or orbitals that would open a gap can be missed."]}, "run_times": {"this_property": ["r²SCAN single point (16 atoms, 80 k-points, spin-polarised, light settings): 54 s on 4 vCPUs (Intel Xeon).", "r²SCAN single point with exchange couplings (16 atoms, 540 k-points, spin-polarised): 20 min on 16 vCPUs (Intel Xeon).", "UppASD, classical Heisenberg Monte Carlo temperature scan with the model's ground state (4 spins and 2,176 couplings per cell, supercells of some thousands of spins): 39 min on 2 vCPUs (AMD EPYC).", "Together these used 6.6 vCPU-hours."]}}